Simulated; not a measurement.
{"formula": "MgPd2Al2", "space_group": "P-3m1", "property": "plasma frequency and Fermi velocity", "method": {"name": "r²SCAN", "program": "The DFT code and BoltzTraP2 26.3.1", "known_error": "In our tests on 28 metals, its plasma frequencies missed the measured ones by 13% in the median and were mostly too high, most of all in the magnets Fe and FeSn, at 1.7 and 2.6 times the measured."}, "notes": ["BoltzTraP2 interpolated the bands from 303 irreducible k-points. The sums over the Fermi surface are at 300 K, without spin–orbit coupling. The plasma frequency is Drude's, unscreened. All electrons are taken to have one mean free path λ, which isn't calculated. Correlations that make electrons heavier are left out."], "values": {"plasma_frequency_eV": 6.68, "rms_fermi_velocity_1e5_m_per_s": 9.19, "resistivity_times_mean_free_path_1e-16_ohm_m2": 10.5, "lowest_plasma_frequency_eV": 6.67, "highest_plasma_frequency_eV": 6.69, "resistivity_times_mean_free_path_along_best_axis_1e-16_ohm_m2": 10.4, "resistivity_times_mean_free_path_along_worst_axis_1e-16_ohm_m2": 10.5}, "structure": {"cell": {"a": 4.327, "c": 5.137}, "sites": [["Mg", "1a", 0, 0, 0], ["Pd", "2d", "1/3", "2/3", 0.1642], ["Al", "2d", "1/3", "2/3", 0.6498]], "relaxed_in": "r²SCAN", "starting_structure": "a calculated one from the Alexandria database"}, "ground_state": {"method": "r²SCAN", "program": "dft", "energy_above_hull_meV_per_atom": 61, "magnetic_order": "none"}, "notes_on_the_results": {"notes": ["The plasma frequency is 6.67 eV in the ab plane and 6.69 along c, with a root mean square of 6.68. On their own k-mesh, these sums have 0.34 states per eV and atom at the Fermi level.", "The resistivity times λ is 10.5 × 10⁻¹⁶ Ω m² in the ab plane and 10.4 along c, with a harmonic mean of 10.5.", "The remaining notes are on the crystal's structure and ground state.", "Another structure of this formula, one from Alexandria in space group P4/mbm, lies 25 meV per atom below the crystal."]}, "run_times": {"this_property": ["r²SCAN single point with band energies, 3 runs (5 atoms, 486 k-points): from 9 s (bands at 101 k-points) to 14 s (bands at 320 k-points) on 4 vCPUs (Intel Xeon), summing to 35 s.", "BoltzTraP2, band interpolation and Boltzmann transport, 2 runs (5 atoms, 4 bands): 6 s (101 irreducible k-points) and 7 s (303 irreducible k-points) on 4 vCPUs (AMD EPYC).", "Together these used 3.2 vCPU-minutes."]}}